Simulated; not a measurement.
{"formula": "TiAl3", "space_group": "Pm-3m", "property": "optical response and colour of a metal", "method": {"name": "r²SCAN", "program": "dft", "known_error": "In our tests on 21 metals, its reflectance near 633 nm missed the measured one by 4 percentage points in the median, but by 19 to 28 in copper, TiN and AuAl₂, and in an earlier test by 38 in VN."}, "notes": ["The spectrum is that of independent particles, without local fields or spin–orbit coupling. The free electrons' damping isn't calculated, but taken as 0.1 eV. The transitions between bands are smeared by 0.1 eV, and their lifetimes, which would smooth peaks and dips, are left out.", "A reflectance is a flat surface's at normal incidence, and the colour is that of its mirror reflection in daylight. They and ε are means over polarisations. The film is free-standing and has that mean ε, and the sunlight is AM1.5G. The sphere is far smaller than the wavelength, and a value for a range is a mean over photon energy. The dip is the lowest clear local minimum from 390 to 750 nm, and its place is only rough.", "The lowest plasmon is taken as the first energy at which ε₁ rises through zero with an ε₂ under 2, or under 5 if that zero is sharp. The strongest peak of energy loss can lie far higher. Over 8 eV ε₁ often grazes zero, so the plasmon can be many eV wide, and another zero could have counted. Its energy hasn't been tested against measurement."], "caution": "The crystal's structure or ground state is in some doubt; see the notes after the results.", "values": {"unscreened_plasma_energy_of_free_electrons_eV": 5.99, "lowest_plasmon_eV": 16.77, "interband_onset_eV": null, "reflectance_percent": {"450 nm": 45, "550 nm": 49, "633 nm": 44, "650 nm": 43}, "permittivity_at_633_nm": {"ε1": 5.6, "ε2": 15}, "dip_in_reflectance": {"wavelength_nm": 660, "reflectance_percent": 43}, "interband_ε2": {"0.5 eV": 59, "0.75 eV": 31, "1 eV": 21, "1.25 eV": 14, "1.5 eV": 12, "2 eV": 16, "3 eV": 18, "5 eV": 16}, "colour_CIELAB": {"L*": 75, "a*": -4, "b*": 2, "C*": 5}, "sunlight_absorbed_by_an_opaque_piece_percent": 41, "daylight_through_a_10_nm_film_percent": 25, "absorption_of_a_small_sphere_in_water_um2_per_um3": {"400 to 700 nm": 13, "700 to 1350 nm": 7.7}, "mean_interband_ε2_from_800_to_2500_nm": 25}, "structure": {"cell": {"a": 3.956}, "sites": [["Ti", "1a", 0, 0, 0], ["Al", "3c", 0, 0.5, 0.5]], "relaxed_in": "r²SCAN", "starting_structure": "a calculated one from the Materials Cloud three-dimensional crystals database, as copied in the data set Massive Atomic Diversity"}, "ground_state": {"method": "r²SCAN", "program": "dft", "energy_above_hull_meV_per_atom": 33, "magnetic_order": "none"}, "notes_on_the_results": {"notes": ["The mean ε₁ first rises through zero at 1.72 eV, but with an ε₂ of 14 that is too damped to count as a plasmon. The lowest zero that is sharp, or has little loss, is the plasmon at 16.77 eV.", "Up to 8 eV, the mean ε₂ of the transitions between bands has local peaks of 19 at 3.0 eV and 19 at 5.2 eV. It is already over 1 at 0.3 eV, the lowest energy that is looked at, so no onset is given. A clear window, in which it stays under 1 just above the plasmon, is looked for only where the plasmon lies under 5 eV.", "Between 0.5 and 5 eV, a small sphere of it in water absorbs with its most prominent peak at 4.92 eV, where its cross-section for each volume is 34 μm² per μm³ and ε is −1.5 + 15i. The sphere's plasmon needs ε₁ near −3.5 and a small ε₂.", "The remaining notes are on the crystal's structure and ground state.", "The crystal lies 33 meV per atom above another structure of this formula, in space group I4/mmm."]}, "run_times": {"this_property": ["r²SCAN single point with independent-particle optics (4 atoms, 11×11×11 k-mesh, 25 empty bands): 25 s on 4 vCPUs (Intel Xeon)."]}}